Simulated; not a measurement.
{"formula": "WMnP", "space_group": "Pnma", "property": "plasma frequency and Fermi velocity", "method": {"name": "r²SCAN", "program": "The DFT code and BoltzTraP2 26.3.1", "known_error": "In our tests on 28 metals, its plasma frequencies missed the measured ones by 13% in the median and were mostly too high, most of all in the magnets Fe and FeSn, at 1.7 and 2.6 times the measured."}, "notes": ["BoltzTraP2 interpolated the bands from 2717 irreducible k-points. The sums over the Fermi surface are at 300 K, without spin–orbit coupling. The plasma frequency is Drude's, unscreened. All electrons are taken to have one mean free path λ, which isn't calculated. Correlations that make electrons heavier are left out.", "These are the figures of the magnetic order that is given, and can change much with that order.", "The remaining notes are on the crystal's structure and ground state.", "r²SCAN can give a metal moments that are too large, or that the real one lacks, and can choose the wrong order."], "values": {"plasma_frequency_eV": 2.7, "rms_fermi_velocity_1e5_m_per_s": 2.95, "resistivity_times_mean_free_path_1e-16_ohm_m2": 21.3, "lowest_plasma_frequency_eV": 2.14, "highest_plasma_frequency_eV": 2.95, "resistivity_times_mean_free_path_along_best_axis_1e-16_ohm_m2": 18.1, "resistivity_times_mean_free_path_along_worst_axis_1e-16_ohm_m2": 29.7}, "structure": {"cell": {"a": 5.793, "b": 3.733, "c": 6.98}, "sites": [["W", "4c", 0.0408, 0.25, 0.1681], ["Mn", "4c", 0.1382, 0.25, 0.5543], ["P", "4c", 0.2534, 0.25, 0.865]], "relaxed_in": "r²SCAN", "starting_structure": "a calculated one from the Alexandria database"}, "ground_state": {"method": "r²SCAN", "program": "dft", "energy_above_hull_meV_per_atom": 107, "magnetic_order": "antiferromagnetic"}, "notes_on_the_results": {"notes": ["The plasma frequency is 2.95 eV along a, 2.94 along c and 2.14 along b, with a root mean square of 2.70. On their own k-mesh, these sums have 0.40 states per eV and atom at the Fermi level.", "The resistivity times λ is 18.1 × 10⁻¹⁶ Ω m² along c, 19.2 along a and 29.7 along b, with a harmonic mean of 21.3."]}, "run_times": {"this_property": ["r²SCAN single point with band energies, 11 runs (12 atoms, 540 k-points, spin-polarised): from 26 s (bands at 140 k-points) to 57 s (bands at 679 k-points) on 16 vCPUs (AMD EPYC), summing to 6.9 min.", "BoltzTraP2, band interpolation and Boltzmann transport, 4 runs (12 atoms, 16 bands): from 5 s (140 irreducible k-points) to 59 s (2,717 irreducible k-points) on 4 vCPUs (AMD EPYC), summing to 79 s.", "Together these used 1.9 vCPU-hours."]}}